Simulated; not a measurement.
{"property": "XPS core-level shifts at a defect", "host": "wurtzite ZnO", "formula": "ZnO", "space_group": "P6_3mc", "defect": "a vacancy of Zn", "symbol": "v_Zn(-2)", "charge": -2, "series": ["Core-level shifts of the host's atoms around native defects in wurtzite ZnO"], "method": "Every value is calculated by DFT, and not measured, in the plane-wave PAW program VASP 6.6.1. The cell has 140 sites, on a lattice from r²SCAN in our DFT code, with one mean-value k-point, a cutoff of 410 eV, a finer grid for the density than usual and the PAW files O and Zn. The start is the lowest state of this charge in an earlier search of many sites, shapes and spins, in r²SCAN and HSE06. Its relaxation is in the meta-GGA r²SCAN, as a closed shell. That state's bonds, charges and core levels are used to choose at most three atoms, within 5.5 Å of the defect. On that structure, r²SCAN, the screened hybrid HSE06 and the GGA PBEsol give each one's binding energy as the difference of two total energies (ΔSCF), without and with a whole core hole. Its electron leaves the cell, the valence electrons relax, and the atoms and the other core electrons are held. The hole has no spin, and there is no spin–orbit coupling. Such an energy holds a constant of the PAW file, so only its shift is given, from a reference in the same supercell. Our own code aligns each cell with the perfect one by its far atoms' core levels, and takes out the potential of a charged defect's images, as Kumagai and Oba's point charges (Phys. Rev. B 89, 195205) in the crystal's calculated static permittivity. Bader charges are from critic2, with the smooth valence density summed in the whole density's basins, so they can differ from all-electron ones. The warm-ups start from neutral atoms' density, which in a charged cell draws a harmless warning from VASP's mixer (BRMIX).", "definitions": "A positive shift is to a higher binding energy. It's that between two peaks of one sample, with one Fermi level, in the limit of few defects. A defect that moves the Fermi level also moves all the peaks together, which isn't counted. A charged defect's own potential is counted, with no screening by free carriers or by a nearby defect of the other sign. The initial-state part is from the Kohn–Sham core level in the ground state, and the screening part is the rest, which is negative where the electrons screen the hole better than at the reference. The final state is the one that an SCF with a closed shell reached, and there are no satellites, widths or intensities. Few atoms lie beside a dilute defect, so a shift doesn't show that its peak could be seen. A small v is a vacancy.", "lab_check": "This method missed its lab check, whose mark was a mean miss of 25%. On 36 shifts of a host's atom with one or two known bonds changed, r²SCAN's mean miss was 0.63 eV, or 56% of the measured shifts' mean size (59% in HSE06 and 52% in PBEsol). Of the 34 that were measured at 0.3 eV or more, it gave 33 the right sign and 1 almost no shift, but it gave the smaller shift of Si–H in silicon the wrong sign. All are lines of O, C, Si, Ge or As, so no metal's line was checked, and none was measured at a lone defect in a bulk crystal. They are of the same bond at a surface, at an interface or in a film, where its strain, screening and charge differ. Our shift was too large in 13 of the 14 where our defect was charged (mostly O–H), and too small in 15 of the 22 where it was neutral. On 6 shifts between two forms of a guest, mostly in heavily doped or implanted samples, r²SCAN's mean miss was 2.55 eV (89%), with every sign right. Most of that miss is from two shifts in SiO₂ between forms of opposite charge, which it made about 2.5 times too large.", "known_error": "In our tests in r²SCAN, a cell about twice as large moved 35 shifts at 16 charged defects by a mean 0.02 eV (1.5% of their mean size) and at most 0.08, and 12 shifts at 6 neutral ones by a mean 0.04 eV (6%) and at most 0.15, at a deep defect in silicon. A cutoff of 600 eV with harder PAW files for the light elements moved 20 shifts by a mean 0.01 eV (0.7%). Like atoms' core levels in the perfect cells differ by up to 0.04 eV, and mostly by under 0.01, so a shift of under 0.1 eV means little. Searching 61 defects again, with three times the random moves, found a lower state at 7 of their 183 stable charges (4%).", "lines": [{"line": "O 1s", "atom": "O1", "which": "the O whose bonds the defect changes most, or one of several such, which is on or near a site of its own, 2.2 Å from the nearest part of the defect", "neighbours_in_r²SCAN": "3 Zn at 1.88 to 1.89 Å", "Bader_charge_in_r²SCAN_e": -1.24, "against": "the line of O in the perfect crystal", "shift_eV": {"r²SCAN": -1.84, "HSE06": -1.91, "PBEsol": -1.77}, "agreement_between_methods": "The three methods agree on the sign. They span 0.14 eV, or 8% of their mean size.", "parts_in_r²SCAN_eV": {"initial_state": -1.9, "screening": 0.06}, "alignment_and_images_included_in_r²SCAN_eV": -0.77, "reference_sites_in_r²SCAN": [{"neighbours": "4 Zn at 1.97 to 1.98 Å", "Bader_charge_e": -1.27}]}, {"line": "Zn 2p", "atom": "Zn11", "which": "of the Zn at and around the defect, the one with the largest initial-state shift, which is on or near a site of its own, 3.2 Å from the nearest part of the defect", "neighbours_in_r²SCAN": "4 O at 1.88 to 2.02 Å", "Bader_charge_in_r²SCAN_e": 1.27, "against": "the line of Zn in the perfect crystal", "shift_eV": {"r²SCAN": -1.01, "HSE06": -1.05, "PBEsol": -0.96}, "agreement_between_methods": "The three methods agree on the sign. They span 0.09 eV, or 9% of their mean size.", "parts_in_r²SCAN_eV": {"initial_state": -0.99, "screening": -0.02}, "alignment_and_images_included_in_r²SCAN_eV": -0.75, "reference_sites_in_r²SCAN": [{"neighbours": "4 O at 1.97 to 1.98 Å", "Bader_charge_e": 1.27}]}], "structure_in_r²SCAN": {"shape": "A 4-fold site of Zn is empty.", "largest_force_eV_per_Å": 0.04, "triplet_above_the_closed_shell_at_this_structure_and_k_point_eV": 1.96, "nearest_and_most_shifted_atoms": {"columns": "atom, x, y and z (Å from the defect's middle), Bader charge (e), and initial-state shift (eV; O 1s and Zn 2p) from its own site in the perfect crystal, or for one of the defect's own atoms from its reference", "rows": ["O1 1.781 1.036 -0.676 -1.24 -1.90", "O2 -1.781 1.036 -0.678 -1.24 -1.90", "O3 0.000 -2.066 -0.690 -1.24 -1.90", "O4 0.000 -0.003 2.336 -1.26 -1.84", "Zn5 1.580 0.918 -2.547 +1.27 -0.96", "Zn6 -1.579 0.916 -2.549 +1.27 -0.96", "Zn7 0.000 -1.835 -2.563 +1.27 -0.96", "Zn8 1.620 0.933 2.556 +1.27 -0.96", "Zn9 -1.620 0.935 2.556 +1.27 -0.96", "Zn10 0.000 -1.874 2.560 +1.27 -0.95", "Zn11 -3.198 0.000 0.001 +1.27 -0.99", "Zn12 3.200 0.000 -0.001 +1.27 -0.99", "Zn13 1.601 -2.775 -0.002 +1.27 -0.97", "Zn14 -1.602 -2.776 -0.003 +1.27 -0.97", "Zn15 1.600 2.783 0.002 +1.27 -0.97", "Zn16 -1.603 2.782 0.002 +1.27 -0.97"]}, "primitive_cell_Å": ["3.2354 0.0000 0.0000", "-1.6177 2.8020 0.0000", "0.0000 0.0000 5.2115"], "supercell_matrix": [[2, 4, -1], [1, -3, -1], [-4, -3, -1]], "nearest_image_Å": 12.4}, "run_times": ["r²SCAN relaxation in VASP, with core levels and a triplet's single point (139 atoms): 700 s on 16 vCPUs (Intel Xeon).", "r²SCAN relaxation of the perfect cell in VASP, with core levels (140 atoms): 606 s on 16 vCPUs (AMD EPYC).", "r²SCAN single point in VASP, and its Bader charges in critic2, 2 runs (139 to 140 atoms): 353 to 525 s each on 16 vCPUs (AMD EPYC).", "r²SCAN single points without a core hole and with each, in VASP, from a semilocal warm-up, 3 runs (139 to 140 atoms): 648 to 909 s each on 16 vCPUs (AMD EPYC, Intel Xeon).", "HSE06 single point without a core hole, in VASP, from a semilocal warm-up, 2 runs (139 to 140 atoms): 999 to 1,633 s each on 16 vCPUs (AMD EPYC, Intel Xeon).", "HSE06 single point with a core hole, in VASP, from a semilocal warm-up, 4 runs (139 to 140 atoms): 1,057 to 1,996 s each on 16 vCPUs (AMD EPYC, Intel Xeon).", "PBEsol single points without a core hole and with each, in VASP, from a semilocal warm-up, 3 runs (139 to 140 atoms): 464 to 560 s each on 16 vCPUs (AMD EPYC, Intel Xeon).", "PBEsol single point without a core hole, in VASP, from a semilocal warm-up (140 atoms): 241 s on 16 vCPUs (AMD EPYC)."]}